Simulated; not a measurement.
{"formula": "SrHg2CdF8", "space_group": "I-4m2", "property": "Bader charges", "method": {"name": "r²SCAN, with Bader's analysis of the density", "program": "our DFT code", "known_error": "In our tests on over 100 crystals, our DFT code's and VASP's mean charges of an element differed by 0.01 e in the median, and by about 0.3 e at most, in perchlorates, where our DFT code's match a calculation with all the electrons."}, "notes": ["A Bader charge is not an oxidation state: in a salt it's usually smaller, and in an alloy it also counts how the atoms share the space.", "Our own script averages the atoms' charges, and gives any maximum of the density on a bond between two like atoms of a non-metal or metalloid to those atoms.", "The values leave out spin–orbit coupling.", "The remaining notes are on the crystal's structure and ground state.", "The gap of a halide in r²SCAN is typically 25 to 35% too narrow, by our tests.", "With spin–orbit coupling a gap in r²SCAN is usually too narrow, so it needn't be nearer the real one than the gap without."], "structure": {"cell": {"a": 5.567, "c": 11.148}, "sites": [["Sr", "2a", 0, 0, 0], ["Hg", "2b", 0, 0, 0.5], ["Hg", "2c", 0, 0.5, 0.25], ["Cd", "2d", 0, 0.5, 0.75], ["F", "16j", 0.2415, 0.25, 0.629]], "relaxed_in": "r²SCAN", "starting_structure": "a calculated one from the Alexandria database"}, "values": {"mean_charges_e": {"Sr": 1.72, "Hg": 1.37, "Cd": 1.54, "F": -0.75}, "mean_basin_volumes_Å3": {"Sr": 15.8, "Hg": 17.4, "Cd": 14.1, "F": 13.4}}, "ground_state": {"method": "r²SCAN", "program": "our DFT code", "energy_above_hull_meV_per_atom": 11, "magnetic_order": "none"}, "run_times": {"this_property": ["Our DFT code, r²SCAN single point with Bader charges (12 atoms, 245 k-points): 26 s on 4 vCPUs (Intel Xeon)."]}}